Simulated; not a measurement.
{"formula": "TbInO3", "space_group": "P6_3cm", "property": "relaxed structure and ground state", "method": {"name": "r²SCANh", "program": "our DFT code", "in_general": "The crystal is relaxed with density functional theory in our DFT code, a plane-wave PAW code, using r²SCANh, a hybrid of r²SCAN with a tenth of exact exchange, with spin. DFT starts from a learned potential's guess (PET-MAD or PET-OMat) where that lies near the starting structure, and from the starting structure too where the guess goes far. A few collinear magnetic orders are tried wherever a moment survives, and the relaxation keeps the starting symmetry unless such an order lowers it. All this is at 0 K, for perfectly ordered crystals, without zero-point energy, spin–orbit coupling, a Hubbard U or long-range dispersion forces. Here r²SCAN relaxes each crystal first and searches its magnetic orders. r²SCANh then relaxes it again on a coarser k-mesh, and its energy is corrected to the usual mesh by the change that r²SCAN shows between the two. That leaves an error of about 2 meV per atom in an insulator, and up to 20 in a metal. Where both functionals give a crystal no moments and a gap of over 0.15 eV, and r²SCAN shows that the coarser mesh displaces its structure, that is corrected in the same way.", "caveats": ["Holding 4f in the core can leave false steps in formation energy against La and Lu, which keep it in the valence. We haven't measured them in r²SCANh. A frozen 4f shell overstates the lanthanides' contraction. In our r²SCAN tests against measured cells, insulators' volumes were typically 2% too large with Pr or Nd and 1 to 2% too small with Dy to Tm, against 0.5% too large with Y, La or Lu.", "Tb's filled 4f level can really lie above the anions' bands, and narrow the gap greatly. Tb₂O₃'s measured optical gap is 3.8 eV (quoted by Gillen et al., arXiv:1208.0503), while in our test HSE06 gave 5.1 with that shell frozen.", "Our PAW files hold the 4f electrons of Tb in the core, as those of a trivalent ion, so its 4f moments and levels are left out unless a method treats that shell by name."]}, "notes": ["Tb is calculated as trivalent, with its 4f electrons held in the core, so their moment and levels are left out. Its PAW file is pslibrary's, regenerated by Quantum ESPRESSO 7.5's atomic code with an added f projector that was set by agreement with VASP."], "values": {"volume_Å3_per_atom": 14.02, "density_g_per_cm3": 7.62, "formation_energy_eV_per_atom": -2.873, "band_gap_eV": 3.4, "least_direct_gap_eV": 3.62, "magnetic_order_without_4f_moments": "none"}, "structure": {"cell": {"a": 6.296, "c": 12.253}, "sites": [["Tb", "2a", 0, 0, 0], ["Tb", "4b", "1/3", "2/3", 0.0374], ["In", "6c", 0.3335, 0, 0.2711], ["O", "2a", 0, 0, 0.3023], ["O", "4b", "1/3", "2/3", 0.2434], ["O", "6c", 0.3053, 0, 0.1007], ["O", "6c", 0.3626, 0, 0.4399]], "relaxed_in": "r²SCANh", "starting_structure": "a measured one from the Crystallography Open Database", "before_relaxation": {"space_group": "P6_3cm", "cell": {"a": 6.309, "c": 12.307}, "sites": [["Tb", "2a", 0, 0, 0], ["Tb", "4b", "1/3", "2/3", 0.0321], ["In", "6c", 0.334, 0, 0.2688], ["O", "2a", 0, 0, 0.3], ["O", "4b", "1/3", "2/3", 0.246], ["O", "6c", 0.317, 0, 0.1001], ["O", "6c", 0.3654, 0, 0.4367]]}}, "measured": ["Measured at an unlisted temperature: a = 6.309 Å and c = 12.307 Å (Min et al., Crystals, 2023; COD 1568586). The relaxed volume is 0.8% smaller. In the measured cell, the relaxed fractional coordinates put every atom within 0.08 Å of its measured place."], "notes_on_the_results": {"notes": ["Relaxed TbInO₃: space group P6_3cm, 30 atoms in the primitive cell, 14.02 Å³ per atom, 7.62 g/cm³", "Neighbours: Tb1 and Tb2 have 7 O at 2.28 to 2.52 Å. In has 5 O (1 at 2.08, 1 at 2.10 and 3 at 2.13 Å) [InO₅ trigonal bipyramid]. O1 and O2 have 3 In at 2.13 Å and 1 Tb at 2.42 to 2.52 Å. O3 and O4 have 1 In at 2.08 to 2.10 Å and 3 Tb at 2.28 to 2.40 Å. The shortest Tb–In distance is 3.50 Å, In–In 3.63 Å and Tb–Tb 3.64 Å.", "Formation energy: −2.873 eV per atom, from hcp Tb (space group P6_3/mmc, with weak ferromagnetic 5d moments in r²SCANh), tetragonal In (space group I4/mmm) and O₂ molecules.", "Holding 4f in the core can leave false steps in formation energy against La and Lu, which keep it in the valence. We haven't measured them in r²SCANh. A frozen 4f shell overstates the lanthanides' contraction. In our r²SCAN tests against measured cells, insulators' volumes were typically 2% too large with Pr or Nd and 1 to 2% too small with Dy to Tm, against 0.5% too large with Y, La or Lu. Tb's filled 4f level can really lie above the anions' bands, and narrow the gap greatly. Tb₂O₃'s measured optical gap is 3.8 eV (quoted by Gillen et al., arXiv:1208.0503), while in our test HSE06 gave 5.1 with that shell frozen.", "Magnetism: no moments. Tb's 4f moment is left out, since its 4f electrons are held in the core.", "r²SCAN had relaxed the crystal to 14.12 Å³ per atom.", "Band gap (r²SCANh): 3.40 eV, indirect, from a point near k = (0.38, 0, 0) to Γ. The least direct gap is 3.62 eV, at Γ. On this structure r²SCAN's gap is 2.64 eV, and its least direct gap is 2.83 eV. Here k is in the reciprocal axes of the conventional cell."]}, "run_times": {"this_calculation": ["The learned potential PET-OMat, first guess at the structure, which DFT may not use (30 atoms): 9 s on 4 vCPUs (AMD EPYC).", "Our DFT code, r²SCAN single point, 4 runs (30 atoms): from 11 s (18 k-points) to 27 s (108 k-points) on 4 vCPUs (AMD EPYC), summing to 82 s.", "Our DFT code, r²SCAN relaxation (30 atoms, 32 k-points, 5 steps): 8 s on 16 vCPUs (AMD EPYC).", "Our DFT code, r²SCANh relaxation (30 atoms, 18 k-points, 4 steps): 5.4 min on 16 vCPUs (AMD EPYC).", "Our DFT code, r²SCAN single point with band energies (30 atoms, 32 k-points, bands at 40 k-points): 15 s on 16 vCPUs (AMD EPYC).", "Our DFT code, r²SCAN single point with band energies (30 atoms, 32 k-points, bands at 13 k-points): 21 s on 4 vCPUs (AMD EPYC).", "Our DFT code, r²SCANh single point with band energies (30 atoms, 32 k-points, bands at 1 k-point): 2.2 min on 16 vCPUs (AMD EPYC).", "Together these used 2.2 vCPU-hours."]}}